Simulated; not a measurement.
{"formula": "LaCuC", "space_group": "C2/m", "property": "plasma frequency and Fermi velocity", "method": {"name": "r²SCAN", "program": "The DFT code and BoltzTraP2 26.3.1", "known_error": "In our tests on 28 metals, its plasma frequencies missed the measured ones by 13% in the median and were mostly too high, most of all in the magnets Fe and FeSn, at 1.7 and 2.6 times the measured."}, "notes": ["BoltzTraP2 interpolated the bands from 1352 irreducible k-points. The sums over the Fermi surface are at 300 K, without spin–orbit coupling. The plasma frequency is Drude's, unscreened. All electrons are taken to have one mean free path λ, which isn't calculated. Correlations that make electrons heavier are left out."], "structure": {"cell": {"a": 7.521, "b": 4.016, "c": 7.728, "beta": 104.04}, "sites": [["La", "4i", 0.0812, 0, 0.288], ["Cu", "4i", 0.3399, 0, 0.0059], ["C", "4i", 0.415, 0, 0.4517]], "relaxed_in": "r²SCAN", "starting_structure": "a calculated one from the Alexandria database"}, "values": {"plasma_frequency_eV": 3.52, "rms_fermi_velocity_1e5_m_per_s": 3.94, "resistivity_times_mean_free_path_1e-16_ohm_m2": 17.3, "lowest_plasma_frequency_eV": 2.74, "highest_plasma_frequency_eV": 3.95, "resistivity_times_mean_free_path_along_best_axis_1e-16_ohm_m2": 14.5, "resistivity_times_mean_free_path_along_worst_axis_1e-16_ohm_m2": 25.9}, "ground_state": {"method": "r²SCAN", "program": "dft", "energy_above_hull_meV_per_atom": 28, "magnetic_order": "none"}, "notes_on_the_results": {"notes": ["The plasma frequency is 3.95 eV at 3° from the normal to the bc plane, 3.75 along b and 2.74 at 3° from c, with a root mean square of 3.52. On their own k-mesh, these sums have 0.57 states per eV and atom at the Fermi level.", "The resistivity times λ is 14.5 × 10⁻¹⁶ Ω m² at 7° from a, 15.1 along b and 25.9 at 7° from the normal to the ab plane, with a harmonic mean of 17.3."]}, "run_times": {"this_property": ["r²SCAN single point with band energies (6 atoms, 400 k-points, bands at 181 k-points): 22 s on 4 vCPUs (AMD EPYC).", "r²SCAN single point with band energies, 4 runs (6 atoms, 400 k-points): from 8 s (bands at 481 k-points) to 16 s (bands at 1,352 k-points) on 16 vCPUs (AMD EPYC), summing to 46 s.", "BoltzTraP2, band interpolation and Boltzmann transport, 3 runs (6 atoms, 4 bands): from 4 s (181 irreducible k-points) to 12 s (1,352 irreducible k-points) on 4 vCPUs (AMD EPYC), summing to 21 s.", "Together these used 15 vCPU-minutes."]}}